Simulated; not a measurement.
{"material": "amorphous SiO₂/largely crystalline HfO₂ with an oxide layer of 50% Mg and 50% Nb", "family": "dipole layers between amorphous silica and largely crystalline hafnia", "design": {"dopant": "Nb", "codopant": "Mg", "share": 50}, "added_cations_1e14_per_cm2": {"Mg": 3.63, "Nb": 3.63}, "method": "Learned potentials made this structure. NEP89 quenched the two films, and PET-MAD relaxed them, and then, with every mass set to 25 u, melted the middle of the stack at 5000 K, held it at 3200 K for 4.5 ps, cooled it to 1400 K in 9 ps and then to 100 K, and relaxed it. r²SCAN at 500 eV (PAW, Γ point, dipole correction) then relaxed it for up to 12 steps, towards 0.12 eV/Å. Atoms tagged 0 stayed where the potentials put them, and those tagged 2 moved as one body. The undoped stacks' and crystalline oxides' values were calculated beforehand in the DFT code, with the same PAW files. A threshold shift is the vacuum step of a blank, which is the same stack with a layer of HfO₂, less this stack's.", "check_against_measurements": "This method missed its check: for six elements, differences between mean shifts were 0.32 V off, where 0.25 was allowed and predicting no change gives 0.44. That supports a large change's direction, and not its size. The other quantities are unchecked. No measured shift was compared for Nb.", "limits": "There is no silicon channel, gate metal or fixed charge, and the layer was put at the interface by hand. The potentials have no explicit long-range electrostatics. PET-MAD's energies favour large dipoles more than r²SCAN's do, so it probably exaggerates differences between layers. The slab's free faces can set its gap. The melt's height is fixed by an assumed volume for each oxide, which the added thickness mostly repeats.", "note": "This is one small glass. Its step scatters from glass to glass by 0.6 to 1.2 V, depending on the layer, so only the mean of many is a prediction. A state's shares are as the DFT code divides it among the atoms, and another division would give other shares.", "zero_of_the_shifts": "The blank only adds HfO₂ to HfO₂, which should shift nothing, yet its vacuum step lies 0.26 ± 0.05 V from that of the stack with no layer, for an unknown cause. So the zero of these shifts is unsure by about that much, and those from the blank were mostly more negative than the measured ones. This layer's mean shift is negative from the blank and positive from the stack with no layer, so the calculation doesn't show which way it moves a threshold.", "threshold_shift_of_all_cells_V": {"mean": -0.062, "standard_error": 0.082, "cells": 128, "mean_from_the_stack_with_no_layer": 0.203}, "r2SCAN": {"vacuum_step_hafnia_less_silica_eV": -1.754, "slab_gap_eV": 2.601, "highest_filled_state_shares": {"O": 0.94, "Si": 0.04, "Hf": 0.0, "Nb": 0.0, "Mg": 0.01}, "lowest_empty_state_shares": {"O": 0.31, "Si": 0.01, "Hf": 0.02, "Nb": 0.66, "Mg": 0.0}, "threshold_shift_V": 0.166, "largest_force_left_eV_per_angstrom": 0.046, "dopants": {"Mg": {"effective_coordination_number": 4.38, "oxygen_bond_angstrom": 2.018, "share_of_its_oxygens_on_Si": 0.53, "share_of_its_oxygens_on_Hf": 0.33}, "Nb": {"effective_coordination_number": 4.51, "oxygen_bond_angstrom": 1.903, "share_of_its_oxygens_on_Si": 0.35, "share_of_its_oxygens_on_Hf": 0.35}}, "Si_O_Si_bridges": 39, "oxygens_on_one_Si": 17, "O_O_bonds": 0}, "structure_from_the_learned_potentials": {"cell_angstrom": [10.5, 10.5, 29.0], "elements": "O Si O O Si O O O O O O O Si Si O O Si Si O O Si O O O O O O Si Si O Si Si O Si Si Si O Si O O O Si Si O O O O O Si Si O O Si Si O O O O O O Si O O O O Si O O O O Si O O O O Hf O O Hf O O O O O O O Hf O O O O O O Hf O O O O Hf O O O Hf Hf O O Hf Hf O O O O O O O O Hf O Hf O Hf Hf O Hf O Hf O Hf O Hf Hf O Hf O O Hf O Hf Hf O O Hf O Hf Nb O O Mg Mg O O O O Mg O O O Mg O O O Nb Nb Nb O O", "tags": "1110101000100111000001001001111110110001010111110001001000010100101100101222221122111122212121221122121111222111111212221222212121112121222112111111111111111111111111", "positions_angstrom": [[1.881, 7.916, 10.211], [7.724, 9.202, 16.696], [3.899, 3.149, 10.48], [10.174, 3.996, 5.289], [5.014, 2.492, 11.466], [6.128, 1.006, 5.766], [5.977, 1.73, 10.356], [4.032, 7.667, 8.39], [0.287, 7.834, 7.604], [8.171, 8.088, 7.954], [4.432, 8.383, 10.69], [9.475, 1.37, 5.68], [5.433, 10.312, 6.661], [3.429, 4.506, 9.662], [9.572, 9.104, 9.95], [6.461, 9.699, 13.375], [9.619, 8.668, 8.354], [2.504, 10.096, 6.922], [2.319, 4.42, 5.667], [2.261, 8.677, 6.12], [0.765, 8.012, 6.06], [6.768, 7.055, 9.943], [1.303, 0.606, 6.549], [10.314, 9.224, 5.449], [7.164, 9.422, 10.913], [5.412, 8.695, 6.343], [7.575, 3.194, 5.59], [9.114, 1.686, 13.02], [7.68, 9.323, 12.474], [2.049, 4.974, 10.219], [5.32, 6.905, 10.668], [6.524, 5.089, 12.615], [9.912, 4.166, 9.958], [4.936, 7.294, 7.086], [2.112, 2.815, 16.413], [9.365, 4.473, 11.466], [6.409, 2.52, 7.893], [6.594, 1.3, 8.954], [6.242, 6.45, 7.533], [9.399, 2.973, 12.128], [8.523, 5.543, 8.512], [8.482, 10.236, 10.38], [10.264, 0.127, 6.333], [8.14, 0.943, 9.409], [10.23, 5.663, 12.131], [8.722, 0.271, 12.018], [4.576, 5.648, 10.007], [5.696, 6.455, 12.202], [9.132, 2.937, 5.997], [0.816, 5.0, 5.921], [6.099, 10.469, 8.144], [10.348, 9.009, 14.582], [6.217, 2.586, 6.268], [9.75, 4.507, 8.386], [2.064, 1.702, 15.225], [9.269, 3.171, 7.601], [0.504, 5.069, 7.519], [4.152, 6.164, 6.209], [0.719, 6.55, 5.356], [8.459, 4.107, 16.443], [3.755, 4.588, 6.44], [0.023, 1.115, 13.546], [2.544, 9.824, 8.514], [3.454, 4.271, 8.004], [9.544, 6.173, 15.063], [7.463, 6.754, 8.526], [4.73, 1.296, 12.495], [5.681, 3.726, 12.346], [3.888, 0.28, 6.52], [4.923, 3.544, 5.941], [3.094, 8.493, 9.432], [9.679, 10.195, 7.796], [1.371, 0.723, 19.972], [2.716, 2.401, 21.691], [10.49, 2.393, 21.886], [4.12, 7.643, 22.182], [2.748, 0.644, 23.642], [8.0, 0.645, 23.643], [10.256, 4.364, 17.974], [0.802, 3.773, 16.408], [10.484, 5.89, 21.89], [7.994, 4.144, 23.657], [1.789, 1.853, 17.782], [9.404, 2.402, 18.217], [6.82, 1.97, 17.666], [6.324, 5.746, 17.437], [9.367, 4.14, 22.182], [2.744, 4.142, 23.652], [0.309, 0.638, 23.701], [0.981, 6.082, 18.024], [2.708, 5.887, 21.694], [3.803, 9.322, 13.766], [7.957, 5.887, 21.696], [7.638, 5.758, 19.522], [7.967, 2.403, 21.696], [10.491, 9.388, 21.883], [6.592, 0.567, 19.776], [1.327, 7.625, 19.982], [1.458, 2.392, 23.274], [7.997, 7.641, 23.647], [1.309, 4.003, 19.4], [5.556, 7.647, 23.711], [5.01, 7.623, 18.169], [0.059, 0.683, 18.468], [7.967, 1.882, 14.12], [6.511, 4.065, 19.431], [4.12, 4.144, 22.181], [6.709, 2.396, 23.278], [5.237, 9.392, 21.89], [4.35, 2.349, 18.477], [9.116, 0.506, 19.967], [10.161, 0.799, 16.374], [9.041, 4.24, 19.955], [3.803, 4.232, 19.985], [3.862, 7.701, 19.988], [0.306, 7.641, 23.706], [4.851, 4.261, 18.023], [5.56, 0.644, 23.704], [9.372, 7.639, 22.179], [5.553, 4.144, 23.71], [7.679, 9.334, 19.652], [4.126, 0.646, 22.178], [2.745, 7.64, 23.649], [6.704, 5.893, 23.282], [5.241, 2.396, 21.889], [7.758, 2.369, 19.458], [5.233, 5.895, 21.895], [2.536, 9.402, 19.629], [2.714, 9.391, 21.693], [2.372, 5.841, 19.582], [10.409, 7.679, 18.541], [6.473, 9.3, 17.823], [1.457, 9.388, 23.274], [7.82, 4.96, 11.652], [7.966, 9.391, 21.694], [2.656, 2.366, 19.612], [0.303, 4.139, 23.708], [9.377, 0.64, 22.176], [6.707, 9.392, 23.276], [3.888, 0.533, 20.036], [9.09, 7.705, 20.073], [1.453, 5.888, 23.278], [8.922, 9.243, 17.899], [5.253, 0.627, 18.191], [0.766, 0.227, 15.057], [6.931, 5.3, 14.229], [2.053, 9.55, 15.852], [1.436, 6.381, 11.298], [8.349, 1.974, 16.254], [7.677, 7.745, 16.04], [3.791, 5.974, 18.125], [0.978, 9.375, 18.22], [6.56, 7.524, 19.591], [6.306, 0.772, 14.517], [1.375, 7.25, 13.158], [4.692, 7.816, 16.153], [3.899, 9.42, 18.055], [4.777, 9.852, 12.203], [8.956, 6.102, 17.979], [4.94, 0.42, 16.026], [7.687, 0.005, 15.826], [3.89, 9.373, 15.543], [10.189, 7.333, 13.697], [7.811, 5.746, 15.87], [3.479, 3.674, 16.589], [8.63, 8.087, 12.725]]}, "structure_after_r2SCAN": {"cell_angstrom": [10.5, 10.5, 29.0], "elements": "O Si O O Si O O O O O O O Si Si O O Si Si O O Si O O O O O O Si Si O Si Si O Si Si Si O Si O O O Si Si O O O O O Si Si O O Si Si O O O O O O Si O O O O Si O O O O Si O O O O Hf O O Hf O O O O O O O Hf O O O O O O Hf O O O O Hf O O O Hf Hf O O Hf Hf O O O O O O O O Hf O Hf O Hf Hf O Hf O Hf O Hf O Hf Hf O Hf O O Hf O Hf Hf O O Hf O Hf Nb O O Mg Mg O O O O Mg O O O Mg O O O Nb Nb Nb O O", "tags": "1110101000100111000001001001111110110001010111110001001000010100101100101222221122111122212121221122121111222111111212221222212121112121222112111111111111111111111111", "positions_angstrom": [[1.846, 7.869, 10.159], [7.689, 8.927, 16.489], [3.85, 3.07, 10.406], [10.174, 3.996, 5.289], [4.93, 2.415, 11.419], [6.128, 1.006, 5.766], [5.972, 1.696, 10.36], [4.032, 7.667, 8.39], [0.287, 7.834, 7.604], [8.171, 8.088, 7.954], [4.398, 8.323, 10.67], [9.475, 1.37, 5.68], [5.433, 10.312, 6.661], [3.395, 4.458, 9.645], [9.597, 9.101, 9.943], [6.387, 9.564, 13.227], [9.619, 8.668, 8.354], [2.504, 10.096, 6.922], [2.319, 4.42, 5.667], [2.261, 8.677, 6.12], [0.765, 8.012, 6.06], [6.742, 7.003, 9.941], [1.303, 0.606, 6.549], [10.314, 9.224, 5.449], [7.146, 9.368, 10.774], [5.412, 8.695, 6.343], [7.575, 3.194, 5.59], [9.098, 1.554, 12.946], [7.617, 9.183, 12.34], [2.012, 4.913, 10.209], [5.286, 6.848, 10.648], [6.461, 4.969, 12.528], [9.9, 4.098, 9.936], [4.936, 7.294, 7.086], [2.104, 2.469, 16.207], [9.298, 4.357, 11.417], [6.409, 2.52, 7.893], [6.594, 1.3, 8.954], [6.242, 6.45, 7.533], [9.375, 2.87, 12.092], [8.523, 5.543, 8.512], [8.47, 10.212, 10.323], [10.264, 0.127, 6.333], [8.146, 0.959, 9.398], [10.132, 5.574, 12.077], [8.661, 0.169, 11.965], [4.538, 5.598, 9.999], [5.673, 6.37, 12.175], [9.132, 2.937, 5.997], [0.816, 5.0, 5.921], [6.099, 10.469, 8.144], [10.185, 8.827, 14.457], [6.217, 2.586, 6.268], [9.75, 4.507, 8.386], [2.113, 1.358, 15.029], [9.269, 3.171, 7.601], [0.504, 5.069, 7.519], [4.152, 6.164, 6.209], [0.719, 6.55, 5.356], [8.469, 3.814, 16.281], [3.755, 4.588, 6.44], [0.016, 0.956, 13.408], [2.544, 9.824, 8.514], [3.454, 4.271, 8.004], [9.558, 5.951, 14.971], [7.463, 6.754, 8.526], [4.612, 1.203, 12.417], [5.572, 3.64, 12.315], [3.888, 0.28, 6.52], [4.923, 3.544, 5.941], [3.067, 8.469, 9.41], [9.679, 10.195, 7.796], [1.325, 0.394, 19.763], [2.643, 2.06, 21.459], [10.418, 2.052, 21.654], [4.048, 7.301, 21.949], [2.676, 0.303, 23.41], [7.927, 0.303, 23.41], [10.214, 4.041, 17.734], [0.78, 3.407, 16.205], [10.411, 5.548, 21.658], [7.921, 3.802, 23.425], [1.777, 1.502, 17.571], [9.36, 2.071, 18.022], [6.746, 1.72, 17.449], [6.308, 5.445, 17.271], [9.294, 3.798, 21.949], [2.672, 3.8, 23.42], [0.237, 0.297, 23.469], [0.935, 5.753, 17.793], [2.635, 5.546, 21.462], [3.738, 9.097, 13.595], [7.885, 5.546, 21.464], [7.588, 5.454, 19.298], [7.894, 2.062, 21.464], [10.418, 9.046, 21.65], [6.553, 0.252, 19.543], [1.272, 7.282, 19.756], [1.385, 2.051, 23.042], [7.924, 7.299, 23.415], [1.271, 3.667, 19.16], [5.483, 7.306, 23.479], [4.966, 7.282, 17.934], [0.02, 0.355, 18.266], [7.947, 1.72, 14.044], [6.466, 3.753, 19.25], [4.048, 3.802, 21.949], [6.636, 2.054, 23.046], [5.164, 9.051, 21.657], [4.316, 2.024, 18.303], [9.071, 0.162, 19.753], [10.157, 0.524, 16.184], [8.993, 3.932, 19.713], [3.751, 3.906, 19.764], [3.801, 7.358, 19.754], [0.233, 7.3, 23.474], [4.828, 3.916, 17.824], [5.487, 0.302, 23.472], [9.299, 7.297, 21.946], [5.48, 3.802, 23.478], [7.634, 9.013, 19.426], [4.053, 0.304, 21.945], [2.672, 7.299, 23.416], [6.631, 5.551, 23.049], [5.169, 2.055, 21.656], [7.7, 2.06, 19.239], [5.161, 5.554, 21.663], [2.486, 9.065, 19.398], [2.642, 9.05, 21.461], [2.329, 5.509, 19.342], [10.373, 7.355, 18.317], [6.433, 8.991, 17.609], [1.384, 9.047, 23.041], [7.738, 4.799, 11.548], [7.894, 9.05, 21.462], [2.601, 2.038, 19.386], [0.23, 3.798, 23.475], [9.304, 0.298, 21.944], [6.634, 9.051, 23.043], [3.841, 0.184, 19.808], [9.037, 7.367, 19.84], [1.38, 5.546, 23.046], [8.887, 8.938, 17.679], [5.198, 0.305, 17.981], [0.739, -0.053, 14.857], [6.925, 5.091, 14.122], [1.979, 9.21, 15.658], [1.384, 6.335, 11.235], [8.352, 1.703, 16.097], [7.62, 7.475, 15.829], [3.761, 5.633, 17.901], [0.934, 9.05, 18.013], [6.507, 7.212, 19.374], [6.267, 0.594, 14.418], [1.286, 7.174, 13.072], [4.647, 7.498, 15.927], [3.848, 9.085, 17.825], [4.706, 9.785, 12.101], [8.908, 5.814, 17.747], [4.891, 0.114, 15.852], [7.653, -0.243, 15.661], [3.828, 9.07, 15.367], [10.09, 7.143, 13.569], [7.831, 5.489, 15.744], [3.46, 3.34, 16.4], [8.55, 7.933, 12.578]]}, "run_times": ["melt and quench of 2 cells with the learned potential PET-MAD, 64 runs (166 atoms): 3,460 to 5,289 s each on 4 vCPUs (AMD EPYC).", "r²SCAN relaxation, 128 runs (166 atoms): 103 to 1,461 s each on 16 vCPUs (AMD EPYC, Intel Xeon).", "HSE06 single point, 4 runs (166 atoms): 423 to 511 s each on 16 vCPUs (AMD EPYC)."]}